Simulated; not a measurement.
{"formula": "Sc2MgFe", "space_group": "P4/mmm", "property": "Bader charges", "method": {"name": "r²SCAN, with Bader's analysis of the density", "program": "our DFT code", "known_error": "In our tests on over 100 crystals, our DFT code's and VASP's mean charges of an element differed by 0.01 e in the median, and by about 0.3 e at most, in perchlorates, where our DFT code's match a calculation with all the electrons."}, "notes": ["A Bader charge is not an oxidation state: in a salt it's usually smaller, and in an alloy it also counts how the atoms share the space.", "Our own script averages the atoms' charges, and gives any maximum of the density on a bond between two like atoms of a non-metal or metalloid to those atoms.", "Electrons between the atoms, as in an electride, count as an atom's unless the density has a maximum there.", "The remaining notes are on the crystal's structure and ground state.", "r²SCAN puts the magnetic metals Cr, Fe and Co too low in energy beside many of their compounds, so one that has been made can seem unstable, most of all where that element is among its competing phases.", "r²SCAN can give a metal moments that are too large, or that the real one lacks, and can choose the wrong order."], "values": {"mean_charges_e": {"Sc": 1.22, "Mg": -0.12, "Fe": -2.32}, "mean_basin_volumes_Å3": {"Sc": 13.9, "Mg": 23.2, "Fe": 29.2}}, "structure": {"cell": {"a": 3.234, "c": 7.686}, "sites": [["Sc", "2g", 0, 0, 0.302], ["Mg", "1c", 0.5, 0.5, 0], ["Fe", "1d", 0.5, 0.5, 0.5]], "relaxed_in": "r²SCAN", "starting_structure": "a calculated one from the Alexandria database"}, "ground_state": {"method": "r²SCAN", "program": "our DFT code", "energy_above_hull_meV_per_atom": 48, "magnetic_order": "ferromagnetic"}, "run_times": {"this_property": ["Our DFT code, r²SCAN single point with Bader charges (4 atoms, 2,700 k-points, spin-polarised): 81 s on 4 vCPUs (AMD EPYC)."]}}